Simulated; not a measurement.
{"molecule": "ScF2", "what": "The cross section and rate for the ionisation of scandium difluoride by electrons, with its polarisability, in the gas", "formula": "F2Sc", "about": "Each species is calculated as one molecule in vacuum, in its lowest form found. Molecules are chosen to fill series, and some have never been made.", "series": ["The ions of MF2, in the gas", "The ions of ScX2, in the gas", "The ions of ScFₙ, in the gas"], "method": {"structure": "The lowest form found of the neutral, a doublet, from starts that the learned potential OrbMol-v2 proposed. It was relaxed in ωB97X-D3(BJ), in PySCF.", "cross_section": "The binary-encounter-Bethe (BEB) model of Kim and Rudd (Phys. Rev. A 50, 3954), a formula with no fitted constant, on the binding and kinetic energies of Hartree–Fock orbitals from PySCF 2.15.1. Those are in def2-TZVP. The level with the largest share (87%) of the orbital that ωB97X-D3(BJ)'s ion lacks is moved to ωB97M-V's vertical ionisation energy, as is any that lies above that, and the others keep Hartree–Fock's energies, which are often too deep. The rates depend strongly on those levels, so they're rougher than the peak. It's the total over all the ions that a collision gives, but leaves out excitation followed by autoionisation. Orbitals of like energies are listed together. Atoms beyond Ne have that basis uncontracted, and SBKJC core potentials, after Huo and Kim (Chem. Phys. Lett. 319, 576). Ionisation from those cores is left out.", "on_G₀W₀'s_levels": "The same sum, on ωB97X-D3(BJ)'s orbitals in that basis, with their binding energies from PySCF's G₀W₀ (density-fitted, by analytic continuation), and with no level moved. Each estimates a band of the photoelectron spectrum, without spin–orbit coupling, though beyond about 20 eV a real band often breaks up into satellites. Levels that DFT puts deeper than 40 eV only keep DFT's energies, and are marked so. A level's make-up is Löwdin's, in the free atoms' orbitals. Each spin has levels of its own, which only roughly stand for the ion's multiplets.", "dipole_and_polarisability": "ωB97M-V without its VV10 term, in PySCF, with all electrons in x2c-TZVPPall and diffuse functions. The polarisability is the electronic part alone, from the dipole in small static fields."}, "checks_against_measurements": ["On 1 measured peak cross section of a transition metal's compound, BEB on Hartree–Fock's levels is off by 0.30 Å² (2.0%), but that is too few to judge. BEB on G₀W₀'s levels is off by 9.7%.", "The rates, and the cross sections away from the peak, aren't checked.", "On 23 measured first photoelectron bands of transition metals' compounds (mostly closed shells), G₀W₀ is off by a mean of 0.25 eV (2.6%) and at most 0.7 eV, which passes the limit of 5% that was set beforehand. Their deeper levels aren't checked.", "On 16 measured polarisabilities (of hydrides, halides, three metallocenes and OsO4), ωB97M-V is off by a mean of 0.31 Å³ (3.6%), which passes the limit of 6% that was set beforehand, as do its trends. It had no case like this one, so this counts as unchecked."], "vertical_ionisation_energy_eV": {"ωB97M-V": 7.12, "PBE0-D3(BJ)": 7.2, "r²SCAN-D4": 7.07, "B2GP-PLYP-D3(BJ)": 7.18, "CCSD(T)": 7.16}, "Hartree–Fock_orbitals_[binding_eV,kinetic_eV,electrons]": [[7.3, 18.7, 1, "moved to the ionisation energy"], [16.4, 81.2, 5], [16.6, 79.5, 3], [17.0, 84.3, 2], [17.4, 82.3, 2], [40.0, 104.1, 2], [40.8, 104.5, 2], [46.0, 58.9, 5], [47.1, 60.1, 1], [73.5, 32.6, 2], [714.1, 1013.4, 4]], "BEB_cross_section_Å²": {"8 eV": 0.181, "10 eV": 0.587, "12 eV": 0.921, "15 eV": 1.28, "20 eV": 2.08, "30 eV": 3.5, "50 eV": 4.73, "70 eV": 5.23, "100 eV": 5.37, "200 eV": 4.71, "500 eV": 3.03, "1000 eV": 1.92}, "its_peak": {"eV": 96, "Å²": 5.37}, "BEB_rate_coefficient_for_Maxwellian_electrons_m³_per_s": {"kT = 2 eV": {"value": 5.7e-16, "with_the_methods'_highest_and_lowest_ionisation_energies": [5.4e-16, 5.9e-16]}, "kT = 3 eV": {"value": 2.5e-15, "with_the_methods'_highest_and_lowest_ionisation_energies": [2.4e-15, 2.6e-15]}, "kT = 5 eV": {"value": 1e-14, "with_the_methods'_highest_and_lowest_ionisation_energies": [9.9e-15, 1e-14]}, "kT = 10 eV": {"value": 4e-14, "with_the_methods'_highest_and_lowest_ionisation_energies": [3.9e-14, 4e-14]}}, "on_G₀W₀'s_levels": {"G₀W₀_levels_[binding_eV,kinetic_eV,electrons,make-up]": [[7.0, 31.6, 1, "59% Sc 4s, 30% Sc 3d"], [14.1, 83.3, 4, "97% F 2p"], [14.3, 80.9, 4, "92% F 2p"], [14.6, 85.1, 2, "89% F 2p"], [14.9, 82.7, 2, "90% F 2p"], [34.5, 107.5, 4, "86% F 2s"], [40.1, 57.1, 4, "95% Sc 3p"], [40.3, 57.7, 1, "87% Sc 3p", "DFT's"], [40.6, 57.2, 1, "95% Sc 3p"], [62.5, 32.1, 2, "99% Sc 3s", "DFT's"], [672.4, 1012.9, 4, "100% F 1s", "DFT's"]], "BEB_cross_section_Å²": {"8 eV": 0.153, "10 eV": 0.462, "12 eV": 0.722, "15 eV": 1.13, "20 eV": 2.36, "30 eV": 4.01, "50 eV": 5.56, "70 eV": 6.17, "100 eV": 6.35, "200 eV": 5.56, "500 eV": 3.56, "1000 eV": 2.24}, "its_peak": {"eV": 96, "Å²": 6.36}, "BEB_rate_coefficient_for_Maxwellian_electrons_m³_per_s": {"kT = 2 eV": 4.7e-16, "kT = 3 eV": 2.3e-15, "kT = 5 eV": 1e-14, "kT = 10 eV": 4.4e-14}, "agreement": "Its first level, at 7.02 eV, is 2% below ωB97M-V's vertical ionisation energy. Its peak is 18% above that on Hartree–Fock's levels, and its rate at kT = 3 eV is 11% below theirs."}, "in_ωB97M-V": {"dipole_moment_D": 3.24, "mean_polarisability_Å³": 12.2}, "atoms_in_ωB97X-D3(BJ)_Å": "Sc 0.000 0.000 0.000; F -1.725 -0.395 0.502; F 0.962 -1.100 -1.118", "run_times": ["ωB97X-D3(BJ) relaxations of a neutral species, with its vibrations, and its single points in four functionals and with spin–orbit coupling, and its ions at that structure, its Hartree–Fock orbitals and its dipole in small fields, in PySCF (3 atoms): 137 s on 4 vCPUs (AMD EPYC).", "ωB97X-D3(BJ) single points of a neutral and its cation, with the neutral's Hartree–Fock orbitals and G0W0 levels, in PySCF (3 atoms): 33 s on 4 vCPUs (AMD EPYC)."]}